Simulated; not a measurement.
{"formula": "MnFeAl2", "space_group": "Pmm2", "property": "Bader charges", "method": {"name": "r²SCAN, with Bader's analysis of the density", "program": "our DFT code", "known_error": "In our tests on over 100 crystals, our DFT code's and VASP's mean charges of an element differed by 0.01 e in the median, and by about 0.3 e at most, in perchlorates, where our DFT code's match a calculation with all the electrons."}, "notes": ["A Bader charge is not an oxidation state: in a salt it's usually smaller, and in an alloy it also counts how the atoms share the space.", "Our own script averages the atoms' charges, and gives any maximum of the density on a bond between two like atoms of a non-metal or metalloid to those atoms.", "Electrons between the atoms, as in an electride, count as an atom's unless the density has a maximum there.", "The remaining notes are on the crystal's structure and ground state.", "r²SCAN puts the magnetic metals Cr, Fe and Co too low in energy beside many of their compounds, so one that has been made can seem unstable, most of all where that element is among its competing phases.", "r²SCAN can give a metal moments that are too large, or that the real one lacks, and can choose the wrong order."], "caution": "The crystal's structure or ground state is in some doubt; see the notes after the results.", "structure": {"cell": {"a": 2.724, "b": 4.297, "c": 4.558}, "sites": [["Mn", "1a", 0, 0, 0], ["Fe", "1b", 0, 0.5, 0.3388], ["Al", "1c", 0.5, 0, 0.4896], ["Al", "1d", 0.5, 0.5, 0.8537]], "relaxed_in": "r²SCAN", "starting_structure": "a calculated one from the Alexandria database"}, "values": {"mean_charges_e": {"Mn": -0.53, "Fe": -0.9, "Al": 0.72}, "mean_basin_volumes_Å3": {"Mn": 15.2, "Fe": 16.3, "Al": 11.0}}, "ground_state": {"method": "r²SCAN", "program": "our DFT code", "energy_above_hull_meV_per_atom": 33, "magnetic_order": "antiferromagnetic"}, "notes_on_the_results": {"notes": ["The remaining notes are on the crystal's structure and ground state.", "The crystal lies 33 meV per atom above another structure of this formula, one from our own calculations in space group I4/mmm."]}, "run_times": {"this_property": ["Our DFT code, r²SCAN single point with Bader charges (8 atoms, 832 k-points, spin-polarised): 34 s on 16 vCPUs (Intel Xeon)."]}}